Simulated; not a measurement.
{"formula": "Na2SO4", "space_group": "Pnma", "property": "electric field gradients and quadrupole couplings", "method": {"name": "r²SCAN", "program": "dft", "known_error": "In our tests on 74 crystals, 83 quadrupole couplings of various elements lay typically 10% from the measured ones, and within 25% four times in five, though small ones can be far off."}, "notes": ["The gradients are for atoms at rest. Vzz is the tensor's principal value of largest size. A coupling is the size of eQVzz/h, for the isotope's tabulated quadrupole moment Q (Stone, IAEA, INDC(NDS)-0833, 2021). A site's number counts its element's sites in the structure's order.", "The remaining notes are on the crystal's structure and ground state.", "A real form can lie above another if it is made at high pressure or temperature. DFT can also misrank two forms, as r²SCAN puts rutile above anatase, and hcp Co above bcc.", "The gap in r²SCAN is typically 20 to 30% too narrow, by our tests."], "caution": "Some of these results are doubtful; see the notes after them.", "values": {"sites": {"Na1": {"Vzz_1e21_V_per_m2": 0.93, "asymmetry": 0.96, "Vzz_axis": "at 84° to its shortest bond (to O)", "isotope": "23Na", "quadrupole_coupling_size_MHz": 2.34, "highest_NQR_line_MHz": 1.34}, "Na2": {"Vzz_1e21_V_per_m2": 1.07, "asymmetry": 0.82, "Vzz_axis": "at 77° to its shortest bond (to O)", "isotope": "23Na", "quadrupole_coupling_size_MHz": 2.69, "highest_NQR_line_MHz": 1.49}, "S": {"Vzz_1e21_V_per_m2": 0.39, "asymmetry": 0.76, "isotope": "33S", "quadrupole_coupling_size_MHz": 0.66, "highest_NQR_line_MHz": 0.36}, "O1": {"Vzz_1e21_V_per_m2": 13.6, "asymmetry": 0.13, "isotope": "17O", "quadrupole_coupling_size_MHz": 8.43, "highest_NQR_line_MHz": 2.52}, "O2": {"Vzz_1e21_V_per_m2": 13.6, "asymmetry": 0.1, "isotope": "17O", "quadrupole_coupling_size_MHz": 8.42, "highest_NQR_line_MHz": 2.52}, "O3": {"Vzz_1e21_V_per_m2": 13.3, "asymmetry": 0.04, "isotope": "17O", "quadrupole_coupling_size_MHz": 8.2, "highest_NQR_line_MHz": 2.46}}}, "structure": {"cell": {"a": 9.481, "b": 6.976, "c": 5.217}, "sites": [["Na", "4a", 0, 0, 0], ["Na", "4c", 0.1436, 0.25, 0.4823], ["S", "4c", 0.3207, 0.25, 0.9892], ["O", "4c", 0.1639, 0.25, 0.9685], ["O", "4c", 0.3641, 0.25, 0.2631], ["O", "8d", 0.1231, 0.5773, 0.3616]], "relaxed_in": "r²SCAN", "starting_structure": "a calculated one from the Materials Project"}, "ground_state": {"method": "r²SCAN", "program": "dft", "energy_above_hull_meV_per_atom": 6, "magnetic_order": "none"}, "notes_on_the_results": {"notes": ["Where the asymmetry is near 1, Vzz's sign and axis say little.", "The remaining notes are on the crystal's structure and ground state.", "The crystal lies 6 meV per atom above another structure of this formula, a measured one (COD 9004092) in space group Fddd."]}, "run_times": {"this_property": ["r²SCAN single point with electric field gradients (28 atoms, 120 k-points): 8 s on 16 vCPUs (AMD EPYC)."]}}